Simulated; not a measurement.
{"formula": "CaGdCuSe2S", "space_group": "Cmcm", "property": "relaxed structure and formation energy", "method": {"name": "r²SCAN", "program": "dft", "known_error": "On compounds other than oxides and halides in our tests, it missed measured formation enthalpies by 0.06 eV per atom and volumes by 1.6% on average. Its competing phases and elements may have used any of our builds. Put on one zero, their energies agreed within 0.13 meV per atom in nine of ten, but about one magnetic run in fifty ended in another state."}, "notes": ["A learned potential took the relaxation's first steps, and DFT finished it. No distortion of lower symmetry was looked for, except any that an order of spins or orbitals brings, so the crystal may be unstable against one.", "The hull is built from a list of measured and predicted phases of these elements, in the same method. Most of those were relaxed by a learned potential and then loosely by DFT, which in a few left the potential's cell as it was.", "In our tests the cohesive energies of 22 transition metals missed by 0.4 eV per atom on average, and a compound carries its elements' errors in proportion.", "Our list of phases has no other structure of this formula, so none was compared.", "The gap in r²SCAN is typically 20 to 30% too narrow, by our tests.", "r²SCAN can choose the wrong magnetic order, or give one to a crystal that really has none."], "caution": "Some of these results are doubtful; see the notes after them.", "values": {"formation_energy_eV_per_atom": -1.768, "energy_above_hull_meV_per_atom": 8, "cohesive_energy_eV_per_atom": 4.77, "band_gap_eV": 1.3, "gap_is_direct": false, "least_direct_gap_eV": 1.63, "density_g_per_cm3": 5.57, "volume_Å3_per_atom": 22.42, "magnetic_order": "antiferromagnetic", "kind_of_order_is_decided_in_this_method": false, "net_moment_μB_per_formula_unit": 0.0, "dimensions_of_bonding": 3, "is_polar": false, "nearest_neighbours_Å": {"Cu–S": 2.38, "Cu–Se": 2.45, "Gd–S": 2.81, "Ca–S": 2.9}, "neighbours": {"Ca": "2 S at 2.90 Å, 6 Se (4 at 3.06 and 2 at 3.61 Å) and 1 Cu at 3.42 Å", "Gd": "2 S at 2.81 Å, 4 Se at 2.86 Å and 4 Cu at 3.29 Å [GdS₂Se₄ octahedron]", "Cu": "2 S at 2.38 Å, 2 Se at 2.45 Å and 4 Gd at 3.29 Å [CuS₂Se₂ tetrahedron, angles 97 to 113°]", "Se": "1 Cu at 2.45 Å, 2 Gd at 2.86 Å and 3 Ca (2 at 3.06 and 1 at 3.61 Å)", "S": "2 Cu at 2.38 Å (113° apart), 2 Gd at 2.81 Å and 2 Ca at 2.90 Å"}, "shortest_distances_of_other_pairs_Å": {"Ca–Ca": 3.97, "Gd–Gd": 3.97, "Cu–Cu": 3.97}, "lowest_mixture_of_other_formulas": [{"formula": "CaGdCuSe3", "space_group": "Pnma", "share_of_atoms": 0.5, "formation_energy_eV_per_atom": -1.718, "structure_is_from": "OQMD"}, {"formula": "GdCuS2", "space_group": "P2_1/c", "share_of_atoms": 0.333, "formation_energy_eV_per_atom": -1.59, "structure_is_from": "the Materials Project"}, {"formula": "CaSe", "space_group": "Fm-3m", "share_of_atoms": 0.167, "formation_energy_eV_per_atom": -2.324, "structure_is_from": "the Materials Project"}], "energy_above_that_mixture_meV_per_atom": 8}, "structure": {"cell": {"a": 3.972, "b": 12.999, "c": 10.421}, "sites": [["Ca", "4c", 0, 0.2578, 0.25], ["Gd", "4a", 0, 0, 0], ["Cu", "4c", 0, 0.5211, 0.25], ["Se", "8f", 0, 0.3537, 0.5746], ["S", "4c", 0, 0.9199, 0.25]], "relaxed_in": "r²SCAN", "before_relaxation": {"source": "a calculated one from the Open Quantum Materials Database", "space_group": "Cmcm", "cell": {"a": 3.953, "b": 13.126, "c": 10.323}, "sites": [["Ca", "4c", 0, 0.2592, 0.25], ["Gd", "4a", 0, 0, 0], ["Cu", "4c", 0, 0.5217, 0.25], ["Se", "8f", 0, 0.3524, 0.5727], ["S", "4c", 0, 0.9192, 0.25]]}}, "notes_on_the_results": {"notes": ["The lowest orders that were compared lie within 1 meV per magnetic atom of each other, so in this method the crystal would order only below about 10 K, if at all, unless other pairs of spins couple more strongly.", "Through its 6 Se and 2 S, Ca shares faces with 2 Ca, edges with 4 Ca, 6 Gd and 3 Cu, and corners with 4 Gd and 4 Cu. Through its 4 Se and 2 S, Gd shares edges with 6 Ca, 2 Gd and 4 Cu, and corners with 4 Ca and 2 Gd (Gd–S–Gd 136°). Through its 2 Se and 2 S, Cu shares edges with 3 Ca and 4 Gd, and corners with 4 Ca and 2 Cu (Cu–S–Cu 113°).", "The formation energy is relative to fcc Ca, ferromagnetic hcp Gd, fcc Cu, trigonal Se and orthorhombic S₈.", "The magnetic order is undecided, since the lowest states are too close to rank with confidence.", "The gap depends on the order: in r²SCAN and on the same k-points, another state, with a net moment of 7.0 μB per formula unit, has a gap that is 0.23 eV narrower.", "The band gap is indirect, from Γ to the zone-boundary point k = (0, 1, 0). The least direct gap lies at the zone-boundary point k = (0, 1, 0). Here k is in the reciprocal axes of the conventional cell."]}, "run_times": {"relaxation_and_ground_state": ["The learned potential PET-OMat, first guess at the structure, which DFT may not use (12 atoms): 7 s on 4 vCPUs (AMD EPYC).", "r²SCAN single point, 8 runs (spin-polarised): from 19 s (12 atoms, 48 k-points, light settings) to 63 s (24 atoms, 24 k-points, light settings) on 4 vCPUs (Intel Xeon), summing to 4.8 min.", "r²SCAN single point, 5 runs (spin-polarised): from 16 s (24 atoms, 24 k-points, light settings) to 24 s (12 atoms, 180 k-points) on 16 vCPUs (Intel Xeon), summing to 1.7 min.", "r²SCAN relaxation (12 atoms, 48 k-points, spin-polarised, 6 steps): 13 s on 16 vCPUs (Intel Xeon).", "r²SCAN single point with band energies, 2 runs (12 atoms, 180 k-points, spin-polarised): 36 s (bands at 16 k-points) and 52 s (bands at 60 k-points) on 16 vCPUs (Intel Xeon).", "Together these used 73 vCPU-minutes."]}}